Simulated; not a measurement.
{"formula": "BaMg5As4", "space_group": "P-3m1", "property": "point defect", "of": {"defect": "Ba vacancy"}, "method": {"name": "HSE06 supercell at one k-point, with the atoms held where r²SCAN left them after a search in PBEsol, and corrected for its size", "program": "VASP 6.6.1, with our DFT code for the band gap and the permittivities, and pydefect 0.10.1 for the correction"}, "notes": ["Charges from +2 to −2 were calculated, in a supercell of 70 atoms whose images lie 11.6 Å apart. There, at one mean-value k-point, away from Γ, VASP relaxed 15 defect structures with PBEsol, and then, with r²SCAN, the best at each charge that the defect held. A relaxation stops, often at its first step in the second functional, once it is predicted to gain under 4 meV more in the first or 8 meV in the second, and that gain is counted. One that runs out of steps may have up to 50 meV left. The size correction (after Kumagai and Oba) uses a static permittivity of 19.5 to 19.7 by axis.", "At a charge of 0 or above, the vacancy's holes can bond the anions around it in many ways. So further starting structures brought those anions together, or moved one towards the empty site. The most promising new structures, if any, were also relaxed in r²SCAN, and count where it finds them clearly lower. A still lower one isn't ruled out.", "A shallow level's depth isn't the hybrid's own, since the model takes its mass and permittivity from the study in r²SCAN.", "The remaining notes are on the crystal's structure and ground state.", "The gap in r²SCAN is typically 20 to 30% too narrow, by our tests."], "caution": "Some of these results are doubtful; see the notes after them.", "structure": {"cell": {"a": 4.373, "c": 14.499}, "sites": [["Ba", "1a", 0, 0, 0], ["Mg", "1b", 0, 0, 0.5], ["Mg", "2d", "1/3", "2/3", 0.2051], ["Mg", "2d", "1/3", "2/3", 0.6627], ["As", "2d", "1/3", "2/3", 0.3931], ["As", "2d", "1/3", "2/3", 0.8507]], "relaxed_in": "r²SCAN", "starting_structure": "a calculated one, made by putting other elements into a structure from the Materials Project or the Crystallography Open Database and relaxing it with the learned potential PET-OMat"}, "values": {"host_band_gap_eV": 1.38, "stable_charges": [0, -1, -2], "transition_levels": [{"charges": "0/-1", "above_valence_band_eV": 0.01, "below_conduction_band_eV": 1.37, "kind": "shallow acceptor"}, {"charges": "-1/-2", "above_valence_band_eV": 0.04, "below_conduction_band_eV": 1.34, "kind": "shallow acceptor"}]}, "ground_state": {"method": "r²SCAN", "program": "our DFT code", "energy_above_hull_meV_per_atom": 27, "magnetic_order": "none"}, "notes_on_the_results": {"notes": ["VASP then ran HSE06 on two of the defect's structures and on the perfect cell, with the atoms held. Those are the states that were stable in r²SCAN or might become so, and the hybrid hasn't tested any other charge. The valence-band top is the perfect cell's highest level, moved by r²SCAN's step from its k-point to the true top, and the gap of 1.4 eV is HSE06's by our DFT code.", "As the Fermi level rises through the gap, the defect's charge goes from 0 to −1, then −2. (0/−1) is shallow: no deeper state of its hole was found, and a hydrogen-like model with a calculated band mass of 0.32 free-electron masses binds it by roughly 0.011 eV. (−1/−2) is shallow: no deeper state of its hole was found, and a hydrogen-like model with a calculated band mass of 0.32 free-electron masses binds it by roughly 0.045 eV. No positive state was found to be stable in the gap.", "Counting from the valence-band top, the study from r²SCAN's energies, in the same gap, has (0/−1) shallow, about 0.011 eV from the valence-band top by a hydrogen-like model; (−1/−2) shallow, about 0.045 eV from the valence-band top by a hydrogen-like model.", "At a charge of −2, its 6 nearest As (at first 3.33 Å away) move about 0.05 Å outwards, and its 6 nearest Mg (at first 3.90 Å away) move about 0.1 Å inwards.", "In HSE06 some of the charge is in a band at a charge of −1, so that state is left out.", "These further numbers aren't settled. A state at a charge of −1 isn't counted, since some of the charge is in a band. If it is counted, then by HSE06's own states, at −1 and −2, (−1/−2) lies 0.09 eV above the valence-band top. The energy of so spread a hole depends on the cell. At its one k-point, the perfect crystal's highest filled level lies 0.25 eV below the valence-band top, and the hole gains up to 0.08 eV by exchange with itself."], "on_the_method": {"known_error": "This sort of defect wasn't checked systematically, but donors' levels deeper than 0.1 eV were 0.3 eV from measured ones on average, and anion vacancies' 0.5 eV."}}, "run_times": {"this_property": ["Our DFT code, r²SCAN single point (10 atoms, 54 k-points): 6 s on 4 vCPUs (AMD EPYC).", "Our DFT code, HSE06 single point with band energies (10 atoms, 72 k-points, bands at 1 k-point): 47 s on 16 vCPUs (AMD EPYC).", "Our DFT code, r²SCAN single point with band energies (10 atoms, 98 k-points, bands at 4 k-points): 7 s on 4 vCPUs (AMD EPYC).", "Our DFT code, r²SCAN DFPT Γ-point phonons, permittivity and Born charges with their ground state (10 atoms, 72 k-points, 300-point k-mesh for the density and further k-points of its own for the field's response): 47 s on 16 vCPUs (AMD EPYC).", "pydefect, finite-size charge corrections, 17 runs: 2 s each on 4 vCPUs, summing to 34 s.", "Its runs, timed or not, include those on the perfect crystal, and the semilocal search for the defect's structures."]}}